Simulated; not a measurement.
{"formula": "Ni5IrZn6", "space_group": "Cmmm", "property": "plasma frequency and Fermi velocity", "method": {"name": "r²SCAN", "program": "The DFT code and BoltzTraP2 26.3.1", "known_error": "In our tests on 28 metals, its plasma frequencies missed the measured ones by 13% in the median and were mostly too high, most of all in the magnets Fe and FeSn, at 1.7 and 2.6 times the measured."}, "notes": ["BoltzTraP2 interpolated the bands from 630 irreducible k-points. The sums over the Fermi surface are at 300 K, without spin–orbit coupling. The plasma frequency is Drude's, unscreened. All electrons are taken to have one mean free path λ, which isn't calculated. Correlations that make electrons heavier are left out."], "values": {"plasma_frequency_eV": 4.81, "rms_fermi_velocity_1e5_m_per_s": 5.08, "resistivity_times_mean_free_path_1e-16_ohm_m2": 12.3, "lowest_plasma_frequency_eV": 4.73, "highest_plasma_frequency_eV": 4.95, "resistivity_times_mean_free_path_along_best_axis_1e-16_ohm_m2": 11.6, "resistivity_times_mean_free_path_along_worst_axis_1e-16_ohm_m2": 12.8}, "structure": {"cell": {"a": 4.072, "b": 12.213, "c": 5.762}, "sites": [["Ni", "2a", 0, 0, 0], ["Ni", "4i", 0, 0.332, 0], ["Ni", "4j", 0, 0.3345, 0.5], ["Ir", "2d", 0, 0, 0.5], ["Zn", "4l", 0, 0.5, 0.2378], ["Zn", "8n", 0, 0.1703, 0.2463]], "relaxed_in": "r²SCAN", "starting_structure": "a calculated one from the Alexandria database"}, "ground_state": {"method": "r²SCAN", "program": "dft", "energy_above_hull_meV_per_atom": 3, "magnetic_order": "none"}, "notes_on_the_results": {"notes": ["The plasma frequency is 4.95 eV along a, 4.76 along c and 4.73 along b, with a root mean square of 4.81. On their own k-mesh, these sums have 0.41 states per eV and atom at the Fermi level.", "The resistivity times λ is 11.6 × 10⁻¹⁶ Ω m² along a, 12.6 along c and 12.8 along b, with a harmonic mean of 12.3."]}, "run_times": {"this_property": ["r²SCAN single point with band energies, 5 runs (12 atoms, 320 k-points): from 9 s (bands at 102 k-points) to 24 s (bands at 320 k-points) on 16 vCPUs (AMD EPYC), summing to 91 s.", "BoltzTraP2, band interpolation and Boltzmann transport, 3 runs (12 atoms, 7 bands): from 9 s (102 irreducible k-points) to 14 s (630 irreducible k-points) on 4 vCPUs (AMD EPYC), summing to 32 s.", "Together these used 26 vCPU-minutes."]}}